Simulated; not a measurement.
{"formula": "Na2Nb2O5Cl2", "space_group": "I4/mmm", "property": "band gap", "method": {"name": "HSE06, without phonons or spin–orbit coupling, but for the values that name the coupling", "program": "dft", "known_error": "In our tests on 25 oxides of early transition metals to which it gave 2 to 4 eV, HSE06 missed the measured gap, mostly an edge of absorption, by 0.4 eV on average, and was usually too wide."}, "notes": ["Coordinates of k are in the reciprocal axes of the conventional cell."], "values": {"band_gap_eV": 2.88, "gap_type": "indirect", "valence_top_at": "zone-boundary point k = (0.5, 0.5, 0.5)", "conduction_bottom_at": "Γ", "least_direct_gap_eV": 3.55, "least_direct_gap_at": "Γ", "band_gap_with_spin_orbit_eV": 2.87}, "structure": {"cell": {"a": 3.853, "c": 23.604}, "sites": [["Na", "4e", 0, 0, 0.3281], ["Nb", "4e", 0, 0, 0.0802], ["O", "2a", 0, 0, 0], ["O", "8g", 0, 0.5, 0.0931], ["Cl", "4e", 0, 0, 0.1957]], "relaxed_in": "r²SCAN", "starting_structure": "a calculated one from the Alexandria database"}, "ground_state": {"method": "r²SCAN", "program": "dft", "energy_above_hull_meV_per_atom": 44, "band_gap_eV": 1.98, "magnetic_order": "none"}, "notes_on_the_results": {"notes": ["The gap with spin–orbit coupling is HSE06's, less the 0.01 eV that the coupling takes from the gap in r²SCAN on this structure."]}, "run_times": {"this_property": ["HSE06 single point with band energies (11 atoms, 49 k-points, bands at 3 k-points): 9 s on 16 vCPUs (Intel Xeon).", "r²SCAN+SOC single point with band energies (11 atoms, 49 k-points, with a search for the band edges over many further k-points): 11 s on 16 vCPUs (Intel Xeon).", "Together these used 5.3 vCPU-minutes.", "Of these, the runs added for a study of the band edges with spin–orbit coupling (methods run: r²SCAN+SOC) used 2.9 vCPU-minutes.", "A calculation may also rest on runs that weren't added for it."]}}